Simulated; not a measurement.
{"formula": "Fe3NiAl4", "space_group": "P4/mmm", "property": "orbital make-up of the electronic states", "method": {"name": "r²SCAN, with Löwdin's projections of the states", "program": "our DFT code", "known_error": "In our tests on 61 crystals, our DFT code and VASP agreed within 0.05 eV on a centre and 1 point on a share nine times in ten, but another choice of orbitals often changes a share by 10 to 60% of itself, and typically moves a centre by 0.1 eV, or by 0.3 for an early metal's d and 0.7 for a metal's p."}, "notes": ["Our DFT code projects the states on free atoms' orbitals, made orthogonal by Löwdin's method, and our own script averages over energy, so counts and shares are approximate.", "A shell's centre is the mean energy of the middle 80% of its filled states, over all its element's atoms, and its marks are the means around their 10% and 90% points. Its count includes its share of the bonds, so a formally empty shell has one too.", "Energies are from the Fermi level, and states are counted down to −12 eV, or −17 for Al 3p. A shell may have gaps between its marks, so its centre is a mean and needn't be a level. Weight in a distant band can pull a mark far out, and the centre too.", "Densities of states are of both spins, and are converged to about 5%, except beside narrow peaks and in dips. Those at the Fermi level are averaged over about 0.1 eV, so beside a steep edge they take in its tail.", "The rest of the states lies in shells that aren't named, such as most elements' outer s, or in no orbital, as between the atoms. Most metals' empty p shells aren't projected on, so their neighbours' counts and shares take in part of that weight.", "The remaining notes are on the crystal's structure and ground state.", "r²SCAN puts the magnetic metals Cr, Fe and Co too low in energy beside many of their compounds, so one that has been made can seem unstable, most of all where that element is among its competing phases.", "r²SCAN can give a metal moments that are too large, or that the real one lacks, and can choose the wrong order."], "caution": "The crystal's structure or ground state is in some doubt; see the notes after the results.", "structure": {"cell": {"a": 2.669, "c": 14.122}, "sites": [["Fe", "1a", 0, 0, 0], ["Fe", "2g", 0, 0, 0.2581], ["Ni", "1b", 0, 0, 0.5], ["Al", "2h", 0.5, 0.5, 0.1291], ["Al", "2h", 0.5, 0.5, 0.387]], "relaxed_in": "r²SCAN", "starting_structure": "a calculated one from the Alexandria database"}, "values": {"filled_shells": {"Fe 3d": {"electrons_per_atom": 6.8, "centre_eV": -2.87, "lower_mark_eV": -4.7, "upper_mark_eV": -1.0}, "Ni 3d": {"electrons_per_atom": 9.0, "centre_eV": -2.56, "lower_mark_eV": -4.3, "upper_mark_eV": -1.3}, "Al 3p": {"electrons_per_atom": 2.5, "centre_eV": -4.38, "lower_mark_eV": -8.3, "upper_mark_eV": -1.2}}, "states_at_the_fermi_level_per_eV_per_atom": 0.3, "mean_states_per_eV_per_atom_in_ranges_from_the_fermi_level": {"−1.5 to 0 eV": 0.5, "−0.3 to 0 eV": 0.35, "0 to 0.3 eV": 0.34, "0 to 1.5 eV": 0.66}, "shares_at_the_fermi_level_percent": {"Fe 3d": 56, "Al 3p": 22, "Ni 3d": 13, "the rest": 9}, "states_at_the_fermi_level_per_eV_per_atom_of_its_element": {"Fe 3d": 0.45, "Ni 3d": 0.32, "Al 3p": 0.13}}, "ground_state": {"method": "r²SCAN", "program": "our DFT code", "energy_above_hull_meV_per_atom": 28, "magnetic_order": "ferrimagnetic"}, "notes_on_the_results": {"notes": ["Within 1.5 eV of the Fermi level the density of states, per eV and atom and averaged over about 0.1 eV, is highest (0.92) at +0.80 eV. Within 1.5 eV of the Fermi level it is lowest (0.29) at −0.05 eV.", "The remaining notes are on the crystal's structure and ground state.", "The crystal's relaxation moved far from the starting structure.", "Against the structure on which the magnetic orders were first compared, the lowest one's relaxation strains the crystal by up to 8.6%."]}, "run_times": {"this_property": ["Our DFT code, r²SCAN single point with density of states (8 atoms, 507 k-points, 2,880-point k-mesh for the density of states, spin-polarised): 23 s on 16 vCPUs (AMD EPYC)."]}}